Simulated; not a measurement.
{"formula": "C10H11N3O2S", "space_group": "Cc", "property": "relaxed structure and formation energy", "method": {"name": "r²SCAN+rVV10", "program": "dft", "known_error": "On molecular and organic crystals with hydrogen in our tests, none with a Hubbard U, it put 14 formation energies 0.1 eV per atom below their measured enthalpies, and made volumes 5% too small, on average. Its competing phases and elements may have used any of our builds. Put on one zero, their energies agreed within 0.13 meV per atom in nine of ten, but about one magnetic run in fifty ended in another state."}, "notes": ["The hull is built from a list of measured and predicted phases of these elements, in the same method. Most of those were relaxed by a learned potential and then loosely by DFT, which in a few left the potential's cell as it was.", "The formation energy leaves out zero-point energy, which matters with so much hydrogen, and in our tests those of compounds rich in N–H bonds lay 0.06 to 0.19 eV per atom below their measured enthalpies.", "The cohesive energy is relative to free atoms, and not to free molecules.", "An organic compound can lie far above the hull and still keep, since its bonds change only over high barriers.", "The groups are judged by their atoms' distances, and leave out bonds to metals.", "A label such as C1 counts that element's sites, in the structure's order.", "The formation energy is relative to graphite, H₂ molecules, O₂ molecules, N₂ molecules and orthorhombic S₈.", "Our list of phases has no other structure of this formula, so none was compared.", "In a crystal of molecules, the gap in r²SCAN+rVV10 was typically 35 to 45% narrower than by G₀W₀ in our tests."], "values": {"formation_energy_eV_per_atom": -0.169, "energy_above_hull_meV_per_atom": 223, "cohesive_energy_eV_per_atom": 4.83, "band_gap_eV": 3.38, "gap_is_direct": false, "least_direct_gap_eV": 3.4, "density_g_per_cm3": 1.51, "volume_Å3_per_atom": 9.65, "magnetic_order": "none", "covalent_groups_of_non_metals_per_formula_unit": {"C10H11N3O2S": 1}, "dimensions_of_bonding": 0, "is_polar": true, "nearest_neighbours_Å": {"H–N": 1.02, "C–H": 1.08, "C–O": 1.23, "C–N": 1.34, "C–C": 1.39, "C–S": 1.75}, "neighbours": {"C1": "2 H at 1.09 Å (108° apart), 1 C at 1.50 Å and 1 S at 1.80 Å (C–C–S 112°)", "C2 and C3": "1 O at 1.23 Å, 1 N at 1.34 to 1.37 Å and 1 C at 1.50 to 1.52 Å", "C4, C5, C6 and C7": "1 H at 1.08 Å and 2 C at 1.39 to 1.40 Å (C–C–C 119 to 121°)", "C8": "2 C at 1.39 and 1.41 Å (120° apart) and 1 S at 1.75 Å", "C9": "2 C at 1.40 and 1.41 Å and 1 N at 1.41 Å", "C10": "2 H at 1.09 Å (107° apart), 1 N at 1.45 Å and 1 C at 1.52 Å (N–C–C 112°)", "H1, H2, H6, H7, H8, H9, H10 and H11": "1 C at 1.08 to 1.09 Å", "H3": "1 N at 1.02 Å, facing 1 O at 1.89 Å (N–H···O 169°)", "H4": "1 N at 1.02 Å, facing 1 O at 2.12 Å (N–H···O 171°)", "H5": "1 N at 1.02 Å", "O1 and O2": "1 C at 1.23 Å", "N1": "1 H at 1.02 Å, 1 C at 1.34 Å and 1 N at 1.41 Å (C–N–N 122°)", "N2": "2 H at 1.02 Å (105° apart) and 1 N at 1.41 Å", "N3": "3 C (1 at 1.37, 1 at 1.41 and 1 at 1.45 Å)", "S": "2 C at 1.75 and 1.80 Å (96° apart)"}, "lowest_mixture_of_other_formulas": [{"formula": "C", "share_of_atoms": 0.352}, {"formula": "(NH4)2S", "space_group": "Fm-3m", "share_of_atoms": 0.306, "formation_energy_eV_per_atom": -0.377, "structure_is_from": "OQMD"}, {"formula": "NH4CH2O2N", "space_group": "Ibam", "share_of_atoms": 0.204, "formation_energy_eV_per_atom": -0.731, "structure_is_from": "the Materials Project"}, {"formula": "(NH4)2SO4", "space_group": "Pna2_1", "share_of_atoms": 0.139, "formation_energy_eV_per_atom": -0.92, "structure_is_from": "the Materials Project"}], "energy_above_that_mixture_meV_per_atom": 223}, "structure": {"cell": {"a": 14.913, "b": 7.372, "c": 9.557, "beta": 97.43}, "sites": [["C", "4a", 0, 0.0065, 0], ["C", "4a", 0.0083, 0.1266, 0.384], ["C", "4a", 0.0382, 0.4675, 0.8196], ["C", "4a", 0.2324, 0.1545, 0.1071], ["C", "4a", 0.2649, 0.0112, 0.0335], ["C", "4a", 0.2713, 0.3249, 0.1005], ["C", "4a", 0.3364, 0.0373, 0.9558], ["C", "4a", 0.3419, 0.3532, 0.0206], ["C", "4a", 0.3762, 0.2077, 0.9481], ["C", "4a", 0.4644, 0.0998, 0.7613], ["H", "4a", 0.0273, 0.0524, 0.6015], ["H", "4a", 0.0389, 0.1277, 0.9827], ["H", "4a", 0.069, 0.4312, 0.6188], ["H", "4a", 0.1289, 0.1426, 0.7824], ["H", "4a", 0.19, 0.3151, 0.8418], ["H", "4a", 0.1779, 0.1352, 0.17], ["H", "4a", 0.2357, 0.1229, 0.5394], ["H", "4a", 0.247, 0.4392, 0.1564], ["H", "4a", 0.3617, 0.0778, 0.4028], ["H", "4a", 0.4022, 0.026, 0.7266], ["H", "4a", 0.4843, 0.1686, 0.6694], ["O", "4a", 0.0577, 0.438, 0.9471], ["O", "4a", 0.07, 0.1149, 0.3107], ["N", "4a", 0.0784, 0.3834, 0.7199], ["N", "4a", 0.1525, 0.2654, 0.7535], ["N", "4a", 0.447, 0.2345, 0.8652], ["S", "4a", 0.3843, 0.4274, 0.5055]], "relaxed_in": "r²SCAN+rVV10", "before_relaxation": {"source": "a measured one from the Crystallography Open Database", "space_group": "Cc", "cell": {"a": 15.374, "b": 7.516, "c": 9.626, "beta": 95.41}, "sites": [["C", "4a", 0, 0.0005, 0], ["C", "4a", 0.0111, 0.132, 0.3855], ["C", "4a", 0.0394, 0.4717, 0.8157], ["C", "4a", 0.2356, 0.1724, 0.1018], ["C", "4a", 0.2684, 0.0283, 0.0366], ["C", "4a", 0.273, 0.3358, 0.0908], ["C", "4a", 0.3401, 0.0476, 0.9608], ["C", "4a", 0.3441, 0.3598, 0.0125], ["C", "4a", 0.3789, 0.2132, 0.9472], ["C", "4a", 0.4683, 0.1015, 0.7615], ["H", "4a", 0.0172, 0.0537, 0.5899], ["H", "4a", 0.0376, 0.1024, 0.9894], ["H", "4a", 0.0739, 0.439, 0.6312], ["H", "4a", 0.1249, 0.166, 0.7722], ["H", "4a", 0.1848, 0.322, 0.8122], ["H", "4a", 0.1879, 0.1588, 0.1534], ["H", "4a", 0.2425, 0.0827, 0.5433], ["H", "4a", 0.2509, 0.4326, 0.1362], ["H", "4a", 0.3626, 0.0514, 0.4185], ["H", "4a", 0.4151, 0.0362, 0.7342], ["H", "4a", 0.486, 0.1612, 0.6794], ["O", "4a", 0.0553, 0.4357, 0.94], ["O", "4a", 0.0725, 0.1213, 0.3147], ["N", "4a", 0.081, 0.3949, 0.7155], ["N", "4a", 0.151, 0.2737, 0.7441], ["N", "4a", 0.4511, 0.2345, 0.8664], ["S", "4a", 0.3886, 0.4272, 0.4941]]}}, "measured": ["Measured at an unlisted temperature: a = 15.374 Å, b = 7.516 Å, c = 9.626 Å and β = 95.41° (Saeed et al., Acta Crystallographica E, 2010; COD 2227496). The relaxed volume is 5.9% smaller. In the measured cell, the relaxed fractional coordinates put every atom but H within 0.15 Å of its measured place, and every H within 0.32 Å. A measured place of H is often rough, above all where it was found with X-rays, which hardly see H and put it too near the atom that it is bonded to."], "notes_on_the_results": {"notes": ["DFT reaches this structure both by itself and after a learned potential has taken the relaxation's first steps. No distortion of lower symmetry was looked for, except any that an order of spins or orbitals brings, so the crystal may be unstable against one.", "Its volume ends 6% smaller than in the measured structure from which it began. The calculation leaves out thermal and zero-point expansion.", "The strongest bonds, judged by their lengths, form separate C₁₀H₁₁O₂N₃S groups, and the shortest contact between those is H–O at 1.89 Å. Between atoms other than H it is O–N at 2.90 Å.", "No moments survive from a start with parallel spins.", "The band gap is indirect, from the zone-boundary point k = (0.5, 0.5, 0) to a point near k = (0, 0.38, 0). At their nearest, the two edges' k-points lie 0.24 Å⁻¹ apart. The least direct gap lies at the zone-boundary point k = (0.5, 0.5, 0). Here k is in the reciprocal axes of the conventional cell."]}, "run_times": {"relaxation_and_ground_state": ["The learned potential PET-MAD, first guess at the structure, which DFT may not use (54 atoms): 26 s on 4 vCPUs (Intel Xeon).", "r²SCAN+rVV10 single point, 2 runs (54 atoms, 18 k-points, spin-polarised): 11 to 19 s each on 16 vCPUs (AMD EPYC).", "r²SCAN+rVV10 relaxation, 4 runs (54 atoms): from 17 s (18 k-points, 5 steps) to 89 s (18 k-points, 17 steps) on 16 vCPUs, summing to 3.2 min.", "r²SCAN+rVV10 single point with band energies, 2 runs (54 atoms, 18 k-points): 20 s (bands at 53 k-points) and 29 s (bands at 65 k-points) on 16 vCPUs (AMD EPYC).", "Together these used 75 vCPU-minutes."]}}